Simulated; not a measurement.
{"series": "A free film of monoclinic (P2₁/c) Hf0.5Zr0.5O2 with (011) faces, 8 layers of cations thick, at its crystal's own lattice, with both faces ended alike", "what_changes": "the ending", "about": "These values are gathered from the members' own records, and the series may have further members that aren't given here. A pair of members is compared in the methods that have both. The methods disagree on it if two put it in opposite orders, each by more than any stated margin, and it's otherwise too close to tell if one is within that margin. Signs are counted likewise. A percentage is null where the mean size is within the margin. Agreement between methods doesn't show that they're right.", "quantities": [{"quantity": "the film's gap, in eV", "methods_and_checks": [{"for": ["bare"], "about": "Single points, in VASP unless another code is named, on r²SCAN+rVV10 structures that the learned potential PET-MAD searched, at 0 K with static nuclei. One-shot HSE06 is HSE06's energy and levels on r²SCAN+rVV10's orbitals, without self-consistency. The crystals' ionisation energies in HSE06, one-shot or self-consistent, against 9 from photoemission on oxides and GaN: 7% off on average (our mark is 10%), and 3 are too large in size; the changes between them are 71% off (mark 50%), and 24 of 27 go the right way. This missed our marks. A search with twice the effort, from another seed, found a lower form, by over 0.02 J/m², in 0 of 40 bare films that keep their phase. The largest gain was 0.00 J/m², or 0% of their mean surface energy. The records give the forms so found, but a film with no such start may have missed as much. One-shot gaps are wider than self-consistent ones by 10% in TiO2, 32% in CeO2, and within 5% of them in our other compounds that had both."}, {"for": ["1 × (H2O taken up) on each face", "2 × (H2O taken up) on each face", "3 × (H2O taken up) on each face", "4 × (H2O taken up) on each face", "5 × (H2O taken up) on each face", "1 × (HF taken up) on each face", "3 × (HF taken up) on each face", "1 × (HCl taken up) on each face", "3 × (HCl taken up) on each face", "1 × (NH3 taken up) on each face", "3 × (NH3 taken up) on each face", "1 × (O replaced by NH) on each face", "3 × (O replaced by NH) on each face"], "about": "Single points, in VASP unless another code is named, on r²SCAN+rVV10 structures that the learned potential PET-MAD searched, at 0 K with static nuclei. One-shot HSE06 is HSE06's energy and levels on r²SCAN+rVV10's orbitals, without self-consistency. The crystals' ionisation energies in HSE06, one-shot or self-consistent, against 9 from photoemission on oxides and GaN: 7% off on average (our mark is 10%), and 3 are too large in size; the changes between them are 71% off (mark 50%), and 24 of 27 go the right way. This missed our marks. A search with twice the effort, from another seed, found a lower form, by over 0.02 J/m², in 3 of 34 films with an ending or moved ions that keep their phase. The largest gain was 0.09 J/m², or 8% of their mean surface energy. The records give the forms so found, but a film with no such start may have missed as much. With hydrogen on the faces, the levels depend on which of several nearly tied arrangements is lowest. In 33 of our first 94 watered films with several forms, those within 0.1 eV of each other differed by over 0.5 eV in the vacuum's step, and by up to 1.9 eV, or 30% of an ionisation energy. One-shot gaps are wider than self-consistent ones by 10% in TiO2, 32% in CeO2, and within 5% of them in our other compounds that had both."}, {"for": ["1 × (O replaced by 2 F) on each face", "2 × (O replaced by 2 F) on each face", "3 × (O replaced by 2 F) on each face", "1 × (O replaced by 2 Cl) on each face", "1 × (3 O replaced by 2 N) on each face", "1 × (O added as a peroxide) on each face", "3 × (O added as a peroxide) on each face"], "about": "Single points, in VASP unless another code is named, on r²SCAN+rVV10 structures that the learned potential PET-MAD searched, at 0 K with static nuclei. One-shot HSE06 is HSE06's energy and levels on r²SCAN+rVV10's orbitals, without self-consistency. The crystals' ionisation energies in HSE06, one-shot or self-consistent, against 9 from photoemission on oxides and GaN: 7% off on average (our mark is 10%), and 3 are too large in size; the changes between them are 71% off (mark 50%), and 24 of 27 go the right way. This missed our marks. A search with twice the effort, from another seed, found a lower form, by over 0.02 J/m², in 3 of 34 films with an ending or moved ions that keep their phase. The largest gain was 0.09 J/m², or 8% of their mean surface energy. The records give the forms so found, but a film with no such start may have missed as much. One-shot gaps are wider than self-consistent ones by 10% in TiO2, 32% in CeO2, and within 5% of them in our other compounds that had both."}], "members": [{"member": "bare", "r²SCAN+rVV10": 4.2, "one-shot HSE06": 5.4, "HSE06": 5.27}, {"member": "1 × (H2O taken up) on each face", "r²SCAN+rVV10": 4.38, "one-shot HSE06": 5.59}, {"member": "2 × (H2O taken up) on each face", "r²SCAN+rVV10": 4.39, "one-shot HSE06": 5.58}, {"member": "3 × (H2O taken up) on each face", "r²SCAN+rVV10": 4.43, "one-shot HSE06": 5.63}, {"member": "4 × (H2O taken up) on each face", "note": "Some of its molecules are on no cation, and its levels depend on how those are turned, so they aren't compared."}, {"member": "5 × (H2O taken up) on each face", "note": "Some of its molecules are on no cation, and its levels depend on how those are turned, so they aren't compared."}, {"member": "1 × (HF taken up) on each face", "r²SCAN+rVV10": 4.39, "one-shot HSE06": 5.59}, {"member": "3 × (HF taken up) on each face", "r²SCAN+rVV10": 4.48, "one-shot HSE06": 5.68}, {"member": "1 × (HCl taken up) on each face", "r²SCAN+rVV10": 4.38, "one-shot HSE06": 5.58}, {"member": "3 × (HCl taken up) on each face", "note": "Some of its molecules are on no cation, and its levels depend on how those are turned, so they aren't compared."}, {"member": "1 × (NH3 taken up) on each face", "r²SCAN+rVV10": 4.21, "one-shot HSE06": 5.36}, {"member": "3 × (NH3 taken up) on each face", "r²SCAN+rVV10": 3.51, "one-shot HSE06": 4.17}, {"member": "1 × (O replaced by 2 F) on each face", "r²SCAN+rVV10": 4.34, "one-shot HSE06": 5.55}, {"member": "2 × (O replaced by 2 F) on each face", "r²SCAN+rVV10": 4.41, "one-shot HSE06": 5.59}, {"member": "3 × (O replaced by 2 F) on each face", "note": "It lies on another cut of the crystal than the one that breaks the fewest bonds, on which it ended higher or left its phase. Its cut leaves part of a rumpled layer on each face, so each of its layers here joins parts of two. Like films may lie on either cut, and a difference between them can be mainly due to that. The bare film that its change counts from lies on another cut of the crystal, so that change includes rearranging the film from one cut to the other. Its cut leaves two unlike faces.", "r²SCAN+rVV10": 4.45, "one-shot HSE06": 5.65}, {"member": "1 × (O replaced by 2 Cl) on each face", "r²SCAN+rVV10": 4.22, "one-shot HSE06": 5.34}, {"member": "1 × (O replaced by NH) on each face", "r²SCAN+rVV10": 4.08, "one-shot HSE06": 5.18, "HSE06": 5.09}, {"member": "3 × (O replaced by NH) on each face", "r²SCAN+rVV10": 3.76, "one-shot HSE06": 4.77, "HSE06": 4.67}, {"member": "1 × (3 O replaced by 2 N) on each face", "r²SCAN+rVV10": 3.78, "one-shot HSE06": 4.65, "HSE06": 4.53}, {"member": "1 × (O added as a peroxide) on each face", "r²SCAN+rVV10": 3.87, "one-shot HSE06": 5.17, "HSE06": 5.06}, {"member": "3 × (O added as a peroxide) on each face", "note": "It lies on another cut of the crystal than the one that breaks the fewest bonds, on which it ended higher or left its phase. Like films may lie on either cut, and a difference between them can be mainly due to that. The bare film that its change counts from lies on another cut of the crystal, so that change includes rearranging the film from one cut to the other.", "r²SCAN+rVV10": 3.4, "one-shot HSE06": 4.81}], "agreement": {"margin": 0.05, "all methods": {"on_each_member's_sign": {"agree": 18, "disagree": 0}, "on_each_pair's_order": {"agree": 121, "disagree": 2, "too_close_to_tell": 30}}, "one-shot HSE06 against r²SCAN+rVV10": {"on_each_member's_sign": {"agree": 18, "disagree": 0}, "on_each_pair's_order": {"agree": 121, "disagree": 2, "too_close_to_tell": 30}, "mean_difference": 1.15, "mean_absolute_difference_as_percent_of_the_mean_size": 27.6, "mean_absolute_difference_in_changes_between_members_as_percent_of_their_mean_size": 42.9}, "HSE06 against r²SCAN+rVV10": {"on_each_member's_sign": {"agree": 5, "disagree": 0}, "on_each_pair's_order": {"agree": 8, "disagree": 0, "too_close_to_tell": 2}, "mean_difference": 0.986, "mean_absolute_difference_as_percent_of_the_mean_size": 25.0, "mean_absolute_difference_in_changes_between_members_as_percent_of_their_mean_size": 88.1}}}, {"quantity": "the crystal's ionisation energy through the film's faces, as their mean, in eV", "methods_and_checks": [{"for": ["bare"], "about": "Single points, in VASP unless another code is named, on r²SCAN+rVV10 structures that the learned potential PET-MAD searched, at 0 K with static nuclei. One-shot HSE06 is HSE06's energy and levels on r²SCAN+rVV10's orbitals, without self-consistency. The crystals' ionisation energies in HSE06, one-shot or self-consistent, against 9 from photoemission on oxides and GaN: 7% off on average (our mark is 10%), and 3 are too large in size; the changes between them are 71% off (mark 50%), and 24 of 27 go the right way. This missed our marks. A search with twice the effort, from another seed, found a lower form, by over 0.02 J/m², in 0 of 40 bare films that keep their phase. The largest gain was 0.00 J/m², or 0% of their mean surface energy. The records give the forms so found, but a film with no such start may have missed as much. One-shot gaps are wider than self-consistent ones by 10% in TiO2, 32% in CeO2, and within 5% of them in our other compounds that had both."}, {"for": ["1 × (H2O taken up) on each face", "2 × (H2O taken up) on each face", "3 × (H2O taken up) on each face", "4 × (H2O taken up) on each face", "5 × (H2O taken up) on each face", "1 × (HF taken up) on each face", "3 × (HF taken up) on each face", "1 × (HCl taken up) on each face", "3 × (HCl taken up) on each face", "1 × (NH3 taken up) on each face", "3 × (NH3 taken up) on each face", "1 × (O replaced by NH) on each face", "3 × (O replaced by NH) on each face"], "about": "Single points, in VASP unless another code is named, on r²SCAN+rVV10 structures that the learned potential PET-MAD searched, at 0 K with static nuclei. One-shot HSE06 is HSE06's energy and levels on r²SCAN+rVV10's orbitals, without self-consistency. The crystals' ionisation energies in HSE06, one-shot or self-consistent, against 9 from photoemission on oxides and GaN: 7% off on average (our mark is 10%), and 3 are too large in size; the changes between them are 71% off (mark 50%), and 24 of 27 go the right way. This missed our marks. A search with twice the effort, from another seed, found a lower form, by over 0.02 J/m², in 3 of 34 films with an ending or moved ions that keep their phase. The largest gain was 0.09 J/m², or 8% of their mean surface energy. The records give the forms so found, but a film with no such start may have missed as much. With hydrogen on the faces, the levels depend on which of several nearly tied arrangements is lowest. In 33 of our first 94 watered films with several forms, those within 0.1 eV of each other differed by over 0.5 eV in the vacuum's step, and by up to 1.9 eV, or 30% of an ionisation energy. One-shot gaps are wider than self-consistent ones by 10% in TiO2, 32% in CeO2, and within 5% of them in our other compounds that had both."}, {"for": ["1 × (O replaced by 2 F) on each face", "2 × (O replaced by 2 F) on each face", "3 × (O replaced by 2 F) on each face", "1 × (O replaced by 2 Cl) on each face", "1 × (3 O replaced by 2 N) on each face", "1 × (O added as a peroxide) on each face", "3 × (O added as a peroxide) on each face"], "about": "Single points, in VASP unless another code is named, on r²SCAN+rVV10 structures that the learned potential PET-MAD searched, at 0 K with static nuclei. One-shot HSE06 is HSE06's energy and levels on r²SCAN+rVV10's orbitals, without self-consistency. The crystals' ionisation energies in HSE06, one-shot or self-consistent, against 9 from photoemission on oxides and GaN: 7% off on average (our mark is 10%), and 3 are too large in size; the changes between them are 71% off (mark 50%), and 24 of 27 go the right way. This missed our marks. A search with twice the effort, from another seed, found a lower form, by over 0.02 J/m², in 3 of 34 films with an ending or moved ions that keep their phase. The largest gain was 0.09 J/m², or 8% of their mean surface energy. The records give the forms so found, but a film with no such start may have missed as much. One-shot gaps are wider than self-consistent ones by 10% in TiO2, 32% in CeO2, and within 5% of them in our other compounds that had both."}], "members": [{"member": "bare", "r²SCAN+rVV10": 6.31, "one-shot HSE06": 7.04, "HSE06": 6.97}, {"member": "1 × (H2O taken up) on each face", "r²SCAN+rVV10": 6.17, "one-shot HSE06": 6.91}, {"member": "2 × (H2O taken up) on each face", "r²SCAN+rVV10": 6.77, "one-shot HSE06": 7.5}, {"member": "3 × (H2O taken up) on each face", "r²SCAN+rVV10": 5.94, "one-shot HSE06": 6.67}, {"member": "4 × (H2O taken up) on each face", "note": "Some of its molecules are on no cation, and its levels depend on how those are turned, so they aren't compared."}, {"member": "5 × (H2O taken up) on each face", "note": "Some of its molecules are on no cation, and its levels depend on how those are turned, so they aren't compared."}, {"member": "1 × (HF taken up) on each face", "r²SCAN+rVV10": 7.6, "one-shot HSE06": 8.33}, {"member": "3 × (HF taken up) on each face", "r²SCAN+rVV10": 7.84, "one-shot HSE06": 8.57}, {"member": "1 × (HCl taken up) on each face", "r²SCAN+rVV10": 7.99, "one-shot HSE06": 8.72}, {"member": "3 × (HCl taken up) on each face", "note": "Some of its molecules are on no cation, and its levels depend on how those are turned, so they aren't compared."}, {"member": "1 × (NH3 taken up) on each face", "r²SCAN+rVV10": 6.14, "one-shot HSE06": 6.87}, {"member": "3 × (NH3 taken up) on each face", "r²SCAN+rVV10": 4.42, "one-shot HSE06": 5.15}, {"member": "1 × (O replaced by 2 F) on each face", "r²SCAN+rVV10": 8.25, "one-shot HSE06": 8.98}, {"member": "2 × (O replaced by 2 F) on each face", "r²SCAN+rVV10": 9.65, "one-shot HSE06": 10.38}, {"member": "3 × (O replaced by 2 F) on each face", "note": "It lies on another cut of the crystal than the one that breaks the fewest bonds, on which it ended higher or left its phase. Its cut leaves part of a rumpled layer on each face, so each of its layers here joins parts of two. Like films may lie on either cut, and a difference between them can be mainly due to that. The bare film that its change counts from lies on another cut of the crystal, so that change includes rearranging the film from one cut to the other. Its cut leaves two unlike faces.", "r²SCAN+rVV10": 9.04, "one-shot HSE06": 9.77}, {"member": "1 × (O replaced by 2 Cl) on each face", "r²SCAN+rVV10": 8.75, "one-shot HSE06": 9.48}, {"member": "1 × (O replaced by NH) on each face", "r²SCAN+rVV10": 6.36, "one-shot HSE06": 7.09, "HSE06": 7.0}, {"member": "3 × (O replaced by NH) on each face", "r²SCAN+rVV10": 5.63, "one-shot HSE06": 6.36, "HSE06": 6.22}, {"member": "1 × (3 O replaced by 2 N) on each face", "r²SCAN+rVV10": 5.33, "one-shot HSE06": 6.07, "HSE06": 5.9}, {"member": "1 × (O added as a peroxide) on each face", "r²SCAN+rVV10": 7.55, "one-shot HSE06": 8.28, "HSE06": 8.28}, {"member": "3 × (O added as a peroxide) on each face", "note": "It lies on another cut of the crystal than the one that breaks the fewest bonds, on which it ended higher or left its phase. Like films may lie on either cut, and a difference between them can be mainly due to that. The bare film that its change counts from lies on another cut of the crystal, so that change includes rearranging the film from one cut to the other.", "r²SCAN+rVV10": 6.89, "one-shot HSE06": 7.62}], "agreement": {"margin": 0.05, "all methods": {"on_each_member's_sign": {"agree": 18, "disagree": 0}, "on_each_pair's_order": {"agree": 150, "disagree": 0, "too_close_to_tell": 3}}, "one-shot HSE06 against r²SCAN+rVV10": {"on_each_member's_sign": {"agree": 18, "disagree": 0}, "on_each_pair's_order": {"agree": 150, "disagree": 0, "too_close_to_tell": 3}, "mean_difference": 0.731, "mean_absolute_difference_as_percent_of_the_mean_size": 10.4, "mean_absolute_difference_in_changes_between_members_as_percent_of_their_mean_size": 0.1}, "HSE06 against r²SCAN+rVV10": {"on_each_member's_sign": {"agree": 5, "disagree": 0}, "on_each_pair's_order": {"agree": 9, "disagree": 0, "too_close_to_tell": 1}, "mean_difference": 0.638, "mean_absolute_difference_as_percent_of_the_mean_size": 10.2, "mean_absolute_difference_in_changes_between_members_as_percent_of_their_mean_size": 7.5}}}, {"quantity": "the mean surface stress, in N/m", "methods_and_checks": [{"for": ["bare"], "about": "Single points, in VASP unless another code is named, on r²SCAN+rVV10 structures that the learned potential PET-MAD searched, at 0 K with static nuclei. One-shot HSE06 is HSE06's energy and levels on r²SCAN+rVV10's orbitals, without self-consistency. It hasn't been checked against measurements. A search with twice the effort, from another seed, found a lower form, by over 0.02 J/m², in 0 of 40 bare films that keep their phase. The largest gain was 0.00 J/m², or 0% of their mean surface energy. The records give the forms so found, but a film with no such start may have missed as much."}, {"for": ["1 × (H2O taken up) on each face", "2 × (H2O taken up) on each face", "3 × (H2O taken up) on each face", "4 × (H2O taken up) on each face", "5 × (H2O taken up) on each face", "1 × (HF taken up) on each face", "3 × (HF taken up) on each face", "1 × (HCl taken up) on each face", "3 × (HCl taken up) on each face", "1 × (NH3 taken up) on each face", "3 × (NH3 taken up) on each face", "1 × (O replaced by 2 F) on each face", "2 × (O replaced by 2 F) on each face", "3 × (O replaced by 2 F) on each face", "1 × (O replaced by 2 Cl) on each face", "1 × (O replaced by NH) on each face", "3 × (O replaced by NH) on each face", "1 × (3 O replaced by 2 N) on each face", "1 × (O added as a peroxide) on each face", "3 × (O added as a peroxide) on each face"], "about": "Single points, in VASP unless another code is named, on r²SCAN+rVV10 structures that the learned potential PET-MAD searched, at 0 K with static nuclei. One-shot HSE06 is HSE06's energy and levels on r²SCAN+rVV10's orbitals, without self-consistency. It hasn't been checked against measurements. A search with twice the effort, from another seed, found a lower form, by over 0.02 J/m², in 3 of 34 films with an ending or moved ions that keep their phase. The largest gain was 0.09 J/m², or 8% of their mean surface energy. The records give the forms so found, but a film with no such start may have missed as much."}], "members": [{"member": "bare", "r²SCAN+rVV10": 0.25}, {"member": "1 × (H2O taken up) on each face", "r²SCAN+rVV10": -0.03}, {"member": "2 × (H2O taken up) on each face", "r²SCAN+rVV10": -0.69}, {"member": "3 × (H2O taken up) on each face", "r²SCAN+rVV10": 0.07}, {"member": "4 × (H2O taken up) on each face", "note": "Some of its molecules are on no cation, and its levels depend on how those are turned, so they aren't compared.", "r²SCAN+rVV10": 0.13}, {"member": "5 × (H2O taken up) on each face", "note": "Some of its molecules are on no cation, and its levels depend on how those are turned, so they aren't compared.", "r²SCAN+rVV10": -0.56}, {"member": "1 × (HF taken up) on each face", "r²SCAN+rVV10": -0.05}, {"member": "3 × (HF taken up) on each face", "r²SCAN+rVV10": -0.09}, {"member": "1 × (HCl taken up) on each face", "r²SCAN+rVV10": 0.01}, {"member": "3 × (HCl taken up) on each face", "note": "Some of its molecules are on no cation, and its levels depend on how those are turned, so they aren't compared.", "r²SCAN+rVV10": -1.38}, {"member": "1 × (NH3 taken up) on each face", "r²SCAN+rVV10": -0.42}, {"member": "3 × (NH3 taken up) on each face", "r²SCAN+rVV10": -0.04}, {"member": "1 × (O replaced by 2 F) on each face", "r²SCAN+rVV10": 0.17}, {"member": "2 × (O replaced by 2 F) on each face", "r²SCAN+rVV10": -0.4}, {"member": "3 × (O replaced by 2 F) on each face", "note": "It lies on another cut of the crystal than the one that breaks the fewest bonds, on which it ended higher or left its phase. Its cut leaves part of a rumpled layer on each face, so each of its layers here joins parts of two. Like films may lie on either cut, and a difference between them can be mainly due to that. The bare film that its change counts from lies on another cut of the crystal, so that change includes rearranging the film from one cut to the other. Its cut leaves two unlike faces.", "r²SCAN+rVV10": 0.95}, {"member": "1 × (O replaced by 2 Cl) on each face", "r²SCAN+rVV10": -0.15}, {"member": "1 × (O replaced by NH) on each face", "r²SCAN+rVV10": 0.74}, {"member": "3 × (O replaced by NH) on each face", "r²SCAN+rVV10": -0.21}, {"member": "1 × (3 O replaced by 2 N) on each face", "r²SCAN+rVV10": 0.49}, {"member": "1 × (O added as a peroxide) on each face", "r²SCAN+rVV10": 0.48}, {"member": "3 × (O added as a peroxide) on each face", "note": "It lies on another cut of the crystal than the one that breaks the fewest bonds, on which it ended higher or left its phase. Like films may lie on either cut, and a difference between them can be mainly due to that. The bare film that its change counts from lies on another cut of the crystal, so that change includes rearranging the film from one cut to the other.", "r²SCAN+rVV10": 1.25}]}, {"quantity": "the mean surface energy of its two faces, against free H2O at 0 K, in J/m²", "methods_and_checks": ["Single points, in VASP unless another code is named, on r²SCAN+rVV10 structures that the learned potential PET-MAD searched, at 0 K with static nuclei. One-shot HSE06 is HSE06's energy and levels on r²SCAN+rVV10's orbitals, without self-consistency. r²SCAN+rVV10's adsorption energies of water, with no vibrations, against 10 heats measured on oxides' powders: 39% off on average (our mark is 25%), and 10 are too large in size; the changes between them are 59% off (mark 50%), and 26 of 33 go the right way. This missed our marks. r²SCAN+rVV10's adsorption energies of water and ammonia, with no vibrations, against 6 from thermal desorption off single faces of TiO2 and MgO: 24% off on average (our mark is 25%), and 5 are too large in size; the changes between them are 40% off (mark 50%), and 6 of 6 go the right way. This met our marks. r²SCAN+rVV10's surface energies with water, against 7 measured on powders: 62% off on average (our mark is 25%), and 0 are too large in size; the changes between them are 92% off (mark 50%), and 13 of 17 go the right way. This missed our marks. A search with twice the effort, from another seed, found a lower form, by over 0.02 J/m², in 3 of 34 films with an ending or moved ions that keep their phase. The largest gain was 0.09 J/m², or 8% of their mean surface energy. The records give the forms so found, but a film with no such start may have missed as much."], "members": [{"member": "1 × (H2O taken up) on each face", "r²SCAN+rVV10": 0.895, "r²SCAN": 0.715, "PBEsol": 0.674, "LDA": 0.748, "one-shot HSE06": 0.632}, {"member": "2 × (H2O taken up) on each face", "r²SCAN+rVV10": 0.269, "r²SCAN": 0.15, "PBEsol": 0.156, "LDA": 0.077, "one-shot HSE06": 0.148}, {"member": "3 × (H2O taken up) on each face", "r²SCAN+rVV10": -0.188, "r²SCAN": -0.235, "PBEsol": -0.259, "LDA": -0.538, "one-shot HSE06": -0.137}, {"member": "4 × (H2O taken up) on each face", "note": "Some of its molecules are on no cation, and its levels depend on how those are turned, so they aren't compared.", "r²SCAN+rVV10": -0.531, "r²SCAN": -0.532, "PBEsol": -0.595, "LDA": -1.007, "one-shot HSE06": -0.384}, {"member": "5 × (H2O taken up) on each face", "note": "Some of its molecules are on no cation, and its levels depend on how those are turned, so they aren't compared.", "r²SCAN+rVV10": -0.844, "r²SCAN": -0.796, "PBEsol": -0.897, "LDA": -1.463, "one-shot HSE06": -0.59}], "agreement": {"margin": 0.02, "all methods": {"on_each_member's_sign": {"agree": 5, "disagree": 0}, "on_each_pair's_order": {"agree": 10, "disagree": 0}}, "r²SCAN against r²SCAN+rVV10": {"on_each_member's_sign": {"agree": 5, "disagree": 0}, "on_each_pair's_order": {"agree": 10, "disagree": 0}, "mean_difference": -0.0598, "mean_absolute_difference_as_percent_of_the_mean_size": 14.5, "mean_absolute_difference_in_changes_between_members_as_percent_of_their_mean_size": 13.4}, "PBEsol against r²SCAN+rVV10": {"on_each_member's_sign": {"agree": 5, "disagree": 0}, "on_each_pair's_order": {"agree": 10, "disagree": 0}, "mean_difference": -0.104, "mean_absolute_difference_as_percent_of_the_mean_size": 19.1, "mean_absolute_difference_in_changes_between_members_as_percent_of_their_mean_size": 9.0}, "LDA against r²SCAN+rVV10": {"on_each_member's_sign": {"agree": 5, "disagree": 0}, "on_each_pair's_order": {"agree": 10, "disagree": 0}, "mean_difference": -0.357, "mean_absolute_difference_as_percent_of_the_mean_size": 65.4, "mean_absolute_difference_in_changes_between_members_as_percent_of_their_mean_size": 28.7}, "one-shot HSE06 against r²SCAN+rVV10": {"on_each_member's_sign": {"agree": 5, "disagree": 0}, "on_each_pair's_order": {"agree": 10, "disagree": 0}, "mean_difference": 0.0136, "mean_absolute_difference_as_percent_of_the_mean_size": 30.7, "mean_absolute_difference_in_changes_between_members_as_percent_of_their_mean_size": 30.4}}}, {"quantity": "the film's energy over the compound's usual crystal, against free H2O at 0 K, in meV per cation", "methods_and_checks": ["Single points, in VASP unless another code is named, on r²SCAN+rVV10 structures that the learned potential PET-MAD searched, at 0 K with static nuclei. One-shot HSE06 is HSE06's energy and levels on r²SCAN+rVV10's orbitals, without self-consistency. r²SCAN+rVV10's adsorption energies of water, with no vibrations, against 10 heats measured on oxides' powders: 39% off on average (our mark is 25%), and 10 are too large in size; the changes between them are 59% off (mark 50%), and 26 of 33 go the right way. This missed our marks. r²SCAN+rVV10's adsorption energies of water and ammonia, with no vibrations, against 6 from thermal desorption off single faces of TiO2 and MgO: 24% off on average (our mark is 25%), and 5 are too large in size; the changes between them are 40% off (mark 50%), and 6 of 6 go the right way. This met our marks. r²SCAN+rVV10's surface energies with water, against 7 measured on powders: 62% off on average (our mark is 25%), and 0 are too large in size; the changes between them are 92% off (mark 50%), and 13 of 17 go the right way. This missed our marks. A search with twice the effort, from another seed, found a lower form, by over 0.02 J/m², in 3 of 34 films with an ending or moved ions that keep their phase. The largest gain was 0.09 J/m², or 8% of their mean surface energy. The records give the forms so found, but a film with no such start may have missed as much."], "members": [{"member": "1 × (H2O taken up) on each face", "r²SCAN+rVV10": 262.5, "r²SCAN": 209.6, "PBEsol": 197.8, "LDA": 219.5, "one-shot HSE06": 185.3}, {"member": "2 × (H2O taken up) on each face", "r²SCAN+rVV10": 79.0, "r²SCAN": 43.9, "PBEsol": 45.7, "LDA": 22.5, "one-shot HSE06": 43.3}, {"member": "3 × (H2O taken up) on each face", "r²SCAN+rVV10": -55.0, "r²SCAN": -69.0, "PBEsol": -76.0, "LDA": -157.8, "one-shot HSE06": -40.1}, {"member": "4 × (H2O taken up) on each face", "note": "Some of its molecules are on no cation, and its levels depend on how those are turned, so they aren't compared.", "r²SCAN+rVV10": -155.7, "r²SCAN": -155.9, "PBEsol": -174.4, "LDA": -295.3, "one-shot HSE06": -112.6}, {"member": "5 × (H2O taken up) on each face", "note": "Some of its molecules are on no cation, and its levels depend on how those are turned, so they aren't compared.", "r²SCAN+rVV10": -247.5, "r²SCAN": -233.4, "PBEsol": -263.0, "LDA": -429.2, "one-shot HSE06": -172.9}], "agreement": {"margin": 3.0, "all methods": {"on_each_member's_sign": {"agree": 5, "disagree": 0}, "on_each_pair's_order": {"agree": 10, "disagree": 0}}, "r²SCAN against r²SCAN+rVV10": {"on_each_member's_sign": {"agree": 5, "disagree": 0}, "on_each_pair's_order": {"agree": 10, "disagree": 0}, "mean_difference": -17.6, "mean_absolute_difference_as_percent_of_the_mean_size": 14.5, "mean_absolute_difference_in_changes_between_members_as_percent_of_their_mean_size": 13.5}, "PBEsol against r²SCAN+rVV10": {"on_each_member's_sign": {"agree": 5, "disagree": 0}, "on_each_pair's_order": {"agree": 10, "disagree": 0}, "mean_difference": -30.6, "mean_absolute_difference_as_percent_of_the_mean_size": 19.2, "mean_absolute_difference_in_changes_between_members_as_percent_of_their_mean_size": 9.0}, "LDA against r²SCAN+rVV10": {"on_each_member's_sign": {"agree": 5, "disagree": 0}, "on_each_pair's_order": {"agree": 10, "disagree": 0}, "mean_difference": -105.0, "mean_absolute_difference_as_percent_of_the_mean_size": 65.5, "mean_absolute_difference_in_changes_between_members_as_percent_of_their_mean_size": 28.7}, "one-shot HSE06 against r²SCAN+rVV10": {"on_each_member's_sign": {"agree": 5, "disagree": 0}, "on_each_pair's_order": {"agree": 10, "disagree": 0}, "mean_difference": 3.94, "mean_absolute_difference_as_percent_of_the_mean_size": 30.7, "mean_absolute_difference_in_changes_between_members_as_percent_of_their_mean_size": 30.5}}}, {"quantity": "the energy of the change from the bare film, against free H2O at 0 K, in eV for each (H2O taken up)", "methods_and_checks": ["Single points, in VASP unless another code is named, on r²SCAN+rVV10 structures that the learned potential PET-MAD searched, at 0 K with static nuclei. One-shot HSE06 is HSE06's energy and levels on r²SCAN+rVV10's orbitals, without self-consistency. r²SCAN+rVV10's adsorption energies of water, with no vibrations, against 10 heats measured on oxides' powders: 39% off on average (our mark is 25%), and 10 are too large in size; the changes between them are 59% off (mark 50%), and 26 of 33 go the right way. This missed our marks. r²SCAN+rVV10's adsorption energies of water and ammonia, with no vibrations, against 6 from thermal desorption off single faces of TiO2 and MgO: 24% off on average (our mark is 25%), and 5 are too large in size; the changes between them are 40% off (mark 50%), and 6 of 6 go the right way. This met our marks. r²SCAN+rVV10's surface energies with water, against 7 measured on powders: 62% off on average (our mark is 25%), and 0 are too large in size; the changes between them are 92% off (mark 50%), and 13 of 17 go the right way. This missed our marks. A search with twice the effort, from another seed, found a lower form, by over 0.02 J/m², in 3 of 34 films with an ending or moved ions that keep their phase. The largest gain was 0.09 J/m², or 8% of their mean surface energy. The records give the forms so found, but a film with no such start may have missed as much."], "members": [{"member": "1 × (H2O taken up) on each face", "r²SCAN+rVV10": -2.331, "r²SCAN": -2.233, "PBEsol": -2.075, "LDA": -2.367, "one-shot HSE06": -2.147}, {"member": "2 × (H2O taken up) on each face", "r²SCAN+rVV10": -1.899, "r²SCAN": -1.779, "PBEsol": -1.646, "LDA": -1.971, "one-shot HSE06": -1.642}, {"member": "3 × (H2O taken up) on each face", "r²SCAN+rVV10": -1.623, "r²SCAN": -1.487, "PBEsol": -1.422, "LDA": -1.795, "one-shot HSE06": -1.317}, {"member": "4 × (H2O taken up) on each face", "note": "Some of its molecules are on no cation, and its levels depend on how those are turned, so they aren't compared.", "r²SCAN+rVV10": -1.419, "r²SCAN": -1.289, "PBEsol": -1.263, "LDA": -1.621, "one-shot HSE06": -1.133}, {"member": "5 × (H2O taken up) on each face", "note": "Some of its molecules are on no cation, and its levels depend on how those are turned, so they aren't compared.", "r²SCAN+rVV10": -1.282, "r²SCAN": -1.155, "PBEsol": -1.152, "LDA": -1.511, "one-shot HSE06": -1.003}], "agreement": {"margin": 0.03, "all methods": {"on_each_member's_sign": {"agree": 5, "disagree": 0}, "on_each_pair's_order": {"agree": 10, "disagree": 0}}, "r²SCAN against r²SCAN+rVV10": {"on_each_member's_sign": {"agree": 5, "disagree": 0}, "on_each_pair's_order": {"agree": 10, "disagree": 0}, "mean_difference": 0.122, "mean_absolute_difference_as_percent_of_the_mean_size": 7.1, "mean_absolute_difference_in_changes_between_members_as_percent_of_their_mean_size": 3.3}, "PBEsol against r²SCAN+rVV10": {"on_each_member's_sign": {"agree": 5, "disagree": 0}, "on_each_pair's_order": {"agree": 10, "disagree": 0}, "mean_difference": 0.199, "mean_absolute_difference_as_percent_of_the_mean_size": 11.6, "mean_absolute_difference_in_changes_between_members_as_percent_of_their_mean_size": 13.5}, "LDA against r²SCAN+rVV10": {"on_each_member's_sign": {"agree": 5, "disagree": 0}, "on_each_pair's_order": {"agree": 10, "disagree": 0}, "mean_difference": -0.142, "mean_absolute_difference_as_percent_of_the_mean_size": 8.3, "mean_absolute_difference_in_changes_between_members_as_percent_of_their_mean_size": 20.0}, "one-shot HSE06 against r²SCAN+rVV10": {"on_each_member's_sign": {"agree": 5, "disagree": 0}, "on_each_pair's_order": {"agree": 10, "disagree": 0}, "mean_difference": 0.262, "mean_absolute_difference_as_percent_of_the_mean_size": 15.3, "mean_absolute_difference_in_changes_between_members_as_percent_of_their_mean_size": 10.6}}}, {"quantity": "the mean surface energy of its two faces, against free HF at 0 K, in J/m²", "methods_and_checks": ["Single points, in VASP unless another code is named, on r²SCAN+rVV10 structures that the learned potential PET-MAD searched, at 0 K with static nuclei. One-shot HSE06 is HSE06's energy and levels on r²SCAN+rVV10's orbitals, without self-consistency. It hasn't been checked against measurements. A search with twice the effort, from another seed, found a lower form, by over 0.02 J/m², in 3 of 34 films with an ending or moved ions that keep their phase. The largest gain was 0.09 J/m², or 8% of their mean surface energy. The records give the forms so found, but a film with no such start may have missed as much."], "members": [{"member": "1 × (HF taken up) on each face", "r²SCAN+rVV10": 0.63, "r²SCAN": 0.439, "PBEsol": 0.417, "LDA": 0.507, "one-shot HSE06": 0.361}, {"member": "3 × (HF taken up) on each face", "r²SCAN+rVV10": -0.86, "r²SCAN": -0.961, "PBEsol": -0.864, "LDA": -1.049, "one-shot HSE06": -0.865}], "agreement": {"margin": 0.02, "all methods": {"on_each_member's_sign": {"agree": 2, "disagree": 0}, "on_each_pair's_order": {"agree": 1, "disagree": 0}}, "r²SCAN against r²SCAN+rVV10": {"on_each_member's_sign": {"agree": 2, "disagree": 0}, "on_each_pair's_order": {"agree": 1, "disagree": 0}, "mean_difference": -0.146, "mean_absolute_difference_as_percent_of_the_mean_size": 19.6, "mean_absolute_difference_in_changes_between_members_as_percent_of_their_mean_size": 6.0}, "PBEsol against r²SCAN+rVV10": {"on_each_member's_sign": {"agree": 2, "disagree": 0}, "on_each_pair's_order": {"agree": 1, "disagree": 0}, "mean_difference": -0.109, "mean_absolute_difference_as_percent_of_the_mean_size": 14.6, "mean_absolute_difference_in_changes_between_members_as_percent_of_their_mean_size": 14.0}, "LDA against r²SCAN+rVV10": {"on_each_member's_sign": {"agree": 2, "disagree": 0}, "on_each_pair's_order": {"agree": 1, "disagree": 0}, "mean_difference": -0.156, "mean_absolute_difference_as_percent_of_the_mean_size": 20.9, "mean_absolute_difference_in_changes_between_members_as_percent_of_their_mean_size": 4.4}, "one-shot HSE06 against r²SCAN+rVV10": {"on_each_member's_sign": {"agree": 2, "disagree": 0}, "on_each_pair's_order": {"agree": 1, "disagree": 0}, "mean_difference": -0.137, "mean_absolute_difference_as_percent_of_the_mean_size": 18.4, "mean_absolute_difference_in_changes_between_members_as_percent_of_their_mean_size": 17.7}}}, {"quantity": "the film's energy over the compound's usual crystal, against free HF at 0 K, in meV per cation", "methods_and_checks": ["Single points, in VASP unless another code is named, on r²SCAN+rVV10 structures that the learned potential PET-MAD searched, at 0 K with static nuclei. One-shot HSE06 is HSE06's energy and levels on r²SCAN+rVV10's orbitals, without self-consistency. It hasn't been checked against measurements. A search with twice the effort, from another seed, found a lower form, by over 0.02 J/m², in 3 of 34 films with an ending or moved ions that keep their phase. The largest gain was 0.09 J/m², or 8% of their mean surface energy. The records give the forms so found, but a film with no such start may have missed as much."], "members": [{"member": "1 × (HF taken up) on each face", "r²SCAN+rVV10": 184.9, "r²SCAN": 128.7, "PBEsol": 122.3, "LDA": 148.8, "one-shot HSE06": 105.8}, {"member": "3 × (HF taken up) on each face", "r²SCAN+rVV10": -252.4, "r²SCAN": -282.0, "PBEsol": -253.5, "LDA": -307.7, "one-shot HSE06": -253.7}], "agreement": {"margin": 3.0, "all methods": {"on_each_member's_sign": {"agree": 2, "disagree": 0}, "on_each_pair's_order": {"agree": 1, "disagree": 0}}, "r²SCAN against r²SCAN+rVV10": {"on_each_member's_sign": {"agree": 2, "disagree": 0}, "on_each_pair's_order": {"agree": 1, "disagree": 0}, "mean_difference": -42.9, "mean_absolute_difference_as_percent_of_the_mean_size": 19.6, "mean_absolute_difference_in_changes_between_members_as_percent_of_their_mean_size": 6.1}, "PBEsol against r²SCAN+rVV10": {"on_each_member's_sign": {"agree": 2, "disagree": 0}, "on_each_pair's_order": {"agree": 1, "disagree": 0}, "mean_difference": -31.9, "mean_absolute_difference_as_percent_of_the_mean_size": 14.6, "mean_absolute_difference_in_changes_between_members_as_percent_of_their_mean_size": 14.1}, "LDA against r²SCAN+rVV10": {"on_each_member's_sign": {"agree": 2, "disagree": 0}, "on_each_pair's_order": {"agree": 1, "disagree": 0}, "mean_difference": -45.7, "mean_absolute_difference_as_percent_of_the_mean_size": 20.9, "mean_absolute_difference_in_changes_between_members_as_percent_of_their_mean_size": 4.4}, "one-shot HSE06 against r²SCAN+rVV10": {"on_each_member's_sign": {"agree": 2, "disagree": 0}, "on_each_pair's_order": {"agree": 1, "disagree": 0}, "mean_difference": -40.2, "mean_absolute_difference_as_percent_of_the_mean_size": 18.4, "mean_absolute_difference_in_changes_between_members_as_percent_of_their_mean_size": 17.8}}}, {"quantity": "the energy of the change from the bare film, against free HF at 0 K, in eV for each (HF taken up)", "methods_and_checks": ["Single points, in VASP unless another code is named, on r²SCAN+rVV10 structures that the learned potential PET-MAD searched, at 0 K with static nuclei. One-shot HSE06 is HSE06's energy and levels on r²SCAN+rVV10's orbitals, without self-consistency. It hasn't been checked against measurements. A search with twice the effort, from another seed, found a lower form, by over 0.02 J/m², in 3 of 34 films with an ending or moved ions that keep their phase. The largest gain was 0.09 J/m², or 8% of their mean surface energy. The records give the forms so found, but a film with no such start may have missed as much."], "members": [{"member": "1 × (HF taken up) on each face", "r²SCAN+rVV10": -2.951, "r²SCAN": -2.88, "PBEsol": -2.679, "LDA": -2.932, "one-shot HSE06": -2.783}, {"member": "3 × (HF taken up) on each face", "r²SCAN+rVV10": -2.15, "r²SCAN": -2.055, "PBEsol": -1.895, "LDA": -2.195, "one-shot HSE06": -1.886}], "agreement": {"margin": 0.03, "all methods": {"on_each_member's_sign": {"agree": 2, "disagree": 0}, "on_each_pair's_order": {"agree": 1, "disagree": 0}}, "r²SCAN against r²SCAN+rVV10": {"on_each_member's_sign": {"agree": 2, "disagree": 0}, "on_each_pair's_order": {"agree": 1, "disagree": 0}, "mean_difference": 0.083, "mean_absolute_difference_as_percent_of_the_mean_size": 3.3, "mean_absolute_difference_in_changes_between_members_as_percent_of_their_mean_size": 3.0}, "PBEsol against r²SCAN+rVV10": {"on_each_member's_sign": {"agree": 2, "disagree": 0}, "on_each_pair's_order": {"agree": 1, "disagree": 0}, "mean_difference": 0.264, "mean_absolute_difference_as_percent_of_the_mean_size": 10.3, "mean_absolute_difference_in_changes_between_members_as_percent_of_their_mean_size": 2.1}, "LDA against r²SCAN+rVV10": {"on_each_member's_sign": {"agree": 2, "disagree": 0}, "on_each_pair's_order": {"agree": 1, "disagree": 0}, "mean_difference": -0.013, "mean_absolute_difference_as_percent_of_the_mean_size": 1.3, "mean_absolute_difference_in_changes_between_members_as_percent_of_their_mean_size": 8.0}, "one-shot HSE06 against r²SCAN+rVV10": {"on_each_member's_sign": {"agree": 2, "disagree": 0}, "on_each_pair's_order": {"agree": 1, "disagree": 0}, "mean_difference": 0.216, "mean_absolute_difference_as_percent_of_the_mean_size": 8.5, "mean_absolute_difference_in_changes_between_members_as_percent_of_their_mean_size": 12.0}}}, {"quantity": "the mean surface energy of its two faces, against free HCl at 0 K, in J/m²", "methods_and_checks": ["Single points, in VASP unless another code is named, on r²SCAN+rVV10 structures that the learned potential PET-MAD searched, at 0 K with static nuclei. One-shot HSE06 is HSE06's energy and levels on r²SCAN+rVV10's orbitals, without self-consistency. It hasn't been checked against measurements. A search with twice the effort, from another seed, found a lower form, by over 0.02 J/m², in 3 of 34 films with an ending or moved ions that keep their phase. The largest gain was 0.09 J/m², or 8% of their mean surface energy. The records give the forms so found, but a film with no such start may have missed as much."], "members": [{"member": "1 × (HCl taken up) on each face", "r²SCAN+rVV10": 0.667, "r²SCAN": 0.503, "PBEsol": 0.48, "LDA": 0.563, "one-shot HSE06": 0.415}, {"member": "3 × (HCl taken up) on each face", "note": "Some of its molecules are on no cation, and its levels depend on how those are turned, so they aren't compared.", "r²SCAN+rVV10": -0.265, "r²SCAN": -0.255, "PBEsol": -0.29, "LDA": -0.526, "one-shot HSE06": -0.2}], "agreement": {"margin": 0.02, "all methods": {"on_each_member's_sign": {"agree": 2, "disagree": 0}, "on_each_pair's_order": {"agree": 1, "disagree": 0}}, "r²SCAN against r²SCAN+rVV10": {"on_each_member's_sign": {"agree": 2, "disagree": 0}, "on_each_pair's_order": {"agree": 1, "disagree": 0}, "mean_difference": -0.077, "mean_absolute_difference_as_percent_of_the_mean_size": 18.7, "mean_absolute_difference_in_changes_between_members_as_percent_of_their_mean_size": 18.7}, "PBEsol against r²SCAN+rVV10": {"on_each_member's_sign": {"agree": 2, "disagree": 0}, "on_each_pair's_order": {"agree": 1, "disagree": 0}, "mean_difference": -0.106, "mean_absolute_difference_as_percent_of_the_mean_size": 22.7, "mean_absolute_difference_in_changes_between_members_as_percent_of_their_mean_size": 17.4}, "LDA against r²SCAN+rVV10": {"on_each_member's_sign": {"agree": 2, "disagree": 0}, "on_each_pair's_order": {"agree": 1, "disagree": 0}, "mean_difference": -0.183, "mean_absolute_difference_as_percent_of_the_mean_size": 39.2, "mean_absolute_difference_in_changes_between_members_as_percent_of_their_mean_size": 16.8}, "one-shot HSE06 against r²SCAN+rVV10": {"on_each_member's_sign": {"agree": 2, "disagree": 0}, "on_each_pair's_order": {"agree": 1, "disagree": 0}, "mean_difference": -0.0935, "mean_absolute_difference_as_percent_of_the_mean_size": 34.0, "mean_absolute_difference_in_changes_between_members_as_percent_of_their_mean_size": 34.0}}}, {"quantity": "the film's energy over the compound's usual crystal, against free HCl at 0 K, in meV per cation", "methods_and_checks": ["Single points, in VASP unless another code is named, on r²SCAN+rVV10 structures that the learned potential PET-MAD searched, at 0 K with static nuclei. One-shot HSE06 is HSE06's energy and levels on r²SCAN+rVV10's orbitals, without self-consistency. It hasn't been checked against measurements. A search with twice the effort, from another seed, found a lower form, by over 0.02 J/m², in 3 of 34 films with an ending or moved ions that keep their phase. The largest gain was 0.09 J/m², or 8% of their mean surface energy. The records give the forms so found, but a film with no such start may have missed as much."], "members": [{"member": "1 × (HCl taken up) on each face", "r²SCAN+rVV10": 195.5, "r²SCAN": 147.6, "PBEsol": 140.9, "LDA": 165.2, "one-shot HSE06": 121.8}, {"member": "3 × (HCl taken up) on each face", "note": "Some of its molecules are on no cation, and its levels depend on how those are turned, so they aren't compared.", "r²SCAN+rVV10": -77.7, "r²SCAN": -74.9, "PBEsol": -85.0, "LDA": -154.1, "one-shot HSE06": -58.6}], "agreement": {"margin": 3.0, "all methods": {"on_each_member's_sign": {"agree": 2, "disagree": 0}, "on_each_pair's_order": {"agree": 1, "disagree": 0}}, "r²SCAN against r²SCAN+rVV10": {"on_each_member's_sign": {"agree": 2, "disagree": 0}, "on_each_pair's_order": {"agree": 1, "disagree": 0}, "mean_difference": -22.6, "mean_absolute_difference_as_percent_of_the_mean_size": 18.6, "mean_absolute_difference_in_changes_between_members_as_percent_of_their_mean_size": 18.6}, "PBEsol against r²SCAN+rVV10": {"on_each_member's_sign": {"agree": 2, "disagree": 0}, "on_each_pair's_order": {"agree": 1, "disagree": 0}, "mean_difference": -30.9, "mean_absolute_difference_as_percent_of_the_mean_size": 22.7, "mean_absolute_difference_in_changes_between_members_as_percent_of_their_mean_size": 17.3}, "LDA against r²SCAN+rVV10": {"on_each_member's_sign": {"agree": 2, "disagree": 0}, "on_each_pair's_order": {"agree": 1, "disagree": 0}, "mean_difference": -53.4, "mean_absolute_difference_as_percent_of_the_mean_size": 39.1, "mean_absolute_difference_in_changes_between_members_as_percent_of_their_mean_size": 16.9}, "one-shot HSE06 against r²SCAN+rVV10": {"on_each_member's_sign": {"agree": 2, "disagree": 0}, "on_each_pair's_order": {"agree": 1, "disagree": 0}, "mean_difference": -27.3, "mean_absolute_difference_as_percent_of_the_mean_size": 34.0, "mean_absolute_difference_in_changes_between_members_as_percent_of_their_mean_size": 34.0}}}, {"quantity": "the energy of the change from the bare film, against free HCl at 0 K, in eV for each (HCl taken up)", "methods_and_checks": ["Single points, in VASP unless another code is named, on r²SCAN+rVV10 structures that the learned potential PET-MAD searched, at 0 K with static nuclei. One-shot HSE06 is HSE06's energy and levels on r²SCAN+rVV10's orbitals, without self-consistency. It hasn't been checked against measurements. A search with twice the effort, from another seed, found a lower form, by over 0.02 J/m², in 3 of 34 films with an ending or moved ions that keep their phase. The largest gain was 0.09 J/m², or 8% of their mean surface energy. The records give the forms so found, but a film with no such start may have missed as much."], "members": [{"member": "1 × (HCl taken up) on each face", "r²SCAN+rVV10": -2.866, "r²SCAN": -2.729, "PBEsol": -2.531, "LDA": -2.801, "one-shot HSE06": -2.655}, {"member": "3 × (HCl taken up) on each face", "note": "Some of its molecules are on no cation, and its levels depend on how those are turned, so they aren't compared.", "r²SCAN+rVV10": -1.684, "r²SCAN": -1.503, "PBEsol": -1.446, "LDA": -1.785, "one-shot HSE06": -1.366}], "agreement": {"margin": 0.03, "all methods": {"on_each_member's_sign": {"agree": 2, "disagree": 0}, "on_each_pair's_order": {"agree": 1, "disagree": 0}}, "r²SCAN against r²SCAN+rVV10": {"on_each_member's_sign": {"agree": 2, "disagree": 0}, "on_each_pair's_order": {"agree": 1, "disagree": 0}, "mean_difference": 0.159, "mean_absolute_difference_as_percent_of_the_mean_size": 7.0, "mean_absolute_difference_in_changes_between_members_as_percent_of_their_mean_size": 3.7}, "PBEsol against r²SCAN+rVV10": {"on_each_member's_sign": {"agree": 2, "disagree": 0}, "on_each_pair's_order": {"agree": 1, "disagree": 0}, "mean_difference": 0.286, "mean_absolute_difference_as_percent_of_the_mean_size": 12.6, "mean_absolute_difference_in_changes_between_members_as_percent_of_their_mean_size": 8.2}, "LDA against r²SCAN+rVV10": {"on_each_member's_sign": {"agree": 2, "disagree": 0}, "on_each_pair's_order": {"agree": 1, "disagree": 0}, "mean_difference": -0.018, "mean_absolute_difference_as_percent_of_the_mean_size": 3.6, "mean_absolute_difference_in_changes_between_members_as_percent_of_their_mean_size": 14.0}, "one-shot HSE06 against r²SCAN+rVV10": {"on_each_member's_sign": {"agree": 2, "disagree": 0}, "on_each_pair's_order": {"agree": 1, "disagree": 0}, "mean_difference": 0.265, "mean_absolute_difference_as_percent_of_the_mean_size": 11.6, "mean_absolute_difference_in_changes_between_members_as_percent_of_their_mean_size": 9.1}}}, {"quantity": "the mean surface energy of its two faces, against free NH3 at 0 K, in J/m²", "methods_and_checks": ["Single points, in VASP unless another code is named, on r²SCAN+rVV10 structures that the learned potential PET-MAD searched, at 0 K with static nuclei. One-shot HSE06 is HSE06's energy and levels on r²SCAN+rVV10's orbitals, without self-consistency. r²SCAN+rVV10's adsorption energies of water, with no vibrations, against 10 heats measured on oxides' powders: 39% off on average (our mark is 25%), and 10 are too large in size; the changes between them are 59% off (mark 50%), and 26 of 33 go the right way. This missed our marks. r²SCAN+rVV10's adsorption energies of water and ammonia, with no vibrations, against 6 from thermal desorption off single faces of TiO2 and MgO: 24% off on average (our mark is 25%), and 5 are too large in size; the changes between them are 40% off (mark 50%), and 6 of 6 go the right way. This met our marks. r²SCAN+rVV10's surface energies with water, against 7 measured on powders: 62% off on average (our mark is 25%), and 0 are too large in size; the changes between them are 92% off (mark 50%), and 13 of 17 go the right way. This missed our marks. A search with twice the effort, from another seed, found a lower form, by over 0.02 J/m², in 3 of 34 films with an ending or moved ions that keep their phase. The largest gain was 0.09 J/m², or 8% of their mean surface energy. The records give the forms so found, but a film with no such start may have missed as much."], "members": [{"member": "1 × (NH3 taken up) on each face", "r²SCAN+rVV10": 1.122, "r²SCAN": 0.957, "PBEsol": 0.88, "LDA": 0.947, "one-shot HSE06": 0.857}, {"member": "3 × (NH3 taken up) on each face", "r²SCAN+rVV10": 0.331, "r²SCAN": 0.327, "PBEsol": 0.242, "LDA": -0.013, "one-shot HSE06": 0.413}], "agreement": {"margin": 0.02, "all methods": {"on_each_member's_sign": {"agree": 1, "disagree": 0, "too_close_to_tell": 1}, "on_each_pair's_order": {"agree": 1, "disagree": 0}}, "r²SCAN against r²SCAN+rVV10": {"on_each_member's_sign": {"agree": 2, "disagree": 0}, "on_each_pair's_order": {"agree": 1, "disagree": 0}, "mean_difference": -0.0845, "mean_absolute_difference_as_percent_of_the_mean_size": 11.6, "mean_absolute_difference_in_changes_between_members_as_percent_of_their_mean_size": 20.4}, "PBEsol against r²SCAN+rVV10": {"on_each_member's_sign": {"agree": 2, "disagree": 0}, "on_each_pair's_order": {"agree": 1, "disagree": 0}, "mean_difference": -0.166, "mean_absolute_difference_as_percent_of_the_mean_size": 22.8, "mean_absolute_difference_in_changes_between_members_as_percent_of_their_mean_size": 19.3}, "LDA against r²SCAN+rVV10": {"on_each_member's_sign": {"agree": 1, "disagree": 0, "too_close_to_tell": 1}, "on_each_pair's_order": {"agree": 1, "disagree": 0}, "mean_difference": -0.26, "mean_absolute_difference_as_percent_of_the_mean_size": 35.7, "mean_absolute_difference_in_changes_between_members_as_percent_of_their_mean_size": 21.4}, "one-shot HSE06 against r²SCAN+rVV10": {"on_each_member's_sign": {"agree": 2, "disagree": 0}, "on_each_pair's_order": {"agree": 1, "disagree": 0}, "mean_difference": -0.0915, "mean_absolute_difference_as_percent_of_the_mean_size": 23.9, "mean_absolute_difference_in_changes_between_members_as_percent_of_their_mean_size": 43.9}}}, {"quantity": "the film's energy over the compound's usual crystal, against free NH3 at 0 K, in meV per cation", "methods_and_checks": ["Single points, in VASP unless another code is named, on r²SCAN+rVV10 structures that the learned potential PET-MAD searched, at 0 K with static nuclei. One-shot HSE06 is HSE06's energy and levels on r²SCAN+rVV10's orbitals, without self-consistency. r²SCAN+rVV10's adsorption energies of water, with no vibrations, against 10 heats measured on oxides' powders: 39% off on average (our mark is 25%), and 10 are too large in size; the changes between them are 59% off (mark 50%), and 26 of 33 go the right way. This missed our marks. r²SCAN+rVV10's adsorption energies of water and ammonia, with no vibrations, against 6 from thermal desorption off single faces of TiO2 and MgO: 24% off on average (our mark is 25%), and 5 are too large in size; the changes between them are 40% off (mark 50%), and 6 of 6 go the right way. This met our marks. r²SCAN+rVV10's surface energies with water, against 7 measured on powders: 62% off on average (our mark is 25%), and 0 are too large in size; the changes between them are 92% off (mark 50%), and 13 of 17 go the right way. This missed our marks. A search with twice the effort, from another seed, found a lower form, by over 0.02 J/m², in 3 of 34 films with an ending or moved ions that keep their phase. The largest gain was 0.09 J/m², or 8% of their mean surface energy. The records give the forms so found, but a film with no such start may have missed as much."], "members": [{"member": "1 × (NH3 taken up) on each face", "r²SCAN+rVV10": 329.0, "r²SCAN": 280.6, "PBEsol": 258.1, "LDA": 277.7, "one-shot HSE06": 251.3}, {"member": "3 × (NH3 taken up) on each face", "r²SCAN+rVV10": 97.2, "r²SCAN": 95.9, "PBEsol": 71.1, "LDA": -3.7, "one-shot HSE06": 121.1}], "agreement": {"margin": 3.0, "all methods": {"on_each_member's_sign": {"agree": 1, "disagree": 1}, "on_each_pair's_order": {"agree": 1, "disagree": 0}}, "r²SCAN against r²SCAN+rVV10": {"on_each_member's_sign": {"agree": 2, "disagree": 0}, "on_each_pair's_order": {"agree": 1, "disagree": 0}, "mean_difference": -24.8, "mean_absolute_difference_as_percent_of_the_mean_size": 11.7, "mean_absolute_difference_in_changes_between_members_as_percent_of_their_mean_size": 20.3}, "PBEsol against r²SCAN+rVV10": {"on_each_member's_sign": {"agree": 2, "disagree": 0}, "on_each_pair's_order": {"agree": 1, "disagree": 0}, "mean_difference": -48.5, "mean_absolute_difference_as_percent_of_the_mean_size": 22.8, "mean_absolute_difference_in_changes_between_members_as_percent_of_their_mean_size": 19.3}, "LDA against r²SCAN+rVV10": {"on_each_member's_sign": {"agree": 1, "disagree": 1}, "on_each_pair's_order": {"agree": 1, "disagree": 0}, "mean_difference": -76.1, "mean_absolute_difference_as_percent_of_the_mean_size": 35.7, "mean_absolute_difference_in_changes_between_members_as_percent_of_their_mean_size": 21.4}, "one-shot HSE06 against r²SCAN+rVV10": {"on_each_member's_sign": {"agree": 2, "disagree": 0}, "on_each_pair's_order": {"agree": 1, "disagree": 0}, "mean_difference": -26.9, "mean_absolute_difference_as_percent_of_the_mean_size": 23.8, "mean_absolute_difference_in_changes_between_members_as_percent_of_their_mean_size": 43.8}}}, {"quantity": "the energy of the change from the bare film, against free NH3 at 0 K, in eV for each (NH3 taken up)", "methods_and_checks": ["Single points, in VASP unless another code is named, on r²SCAN+rVV10 structures that the learned potential PET-MAD searched, at 0 K with static nuclei. One-shot HSE06 is HSE06's energy and levels on r²SCAN+rVV10's orbitals, without self-consistency. r²SCAN+rVV10's adsorption energies of water, with no vibrations, against 10 heats measured on oxides' powders: 39% off on average (our mark is 25%), and 10 are too large in size; the changes between them are 59% off (mark 50%), and 26 of 33 go the right way. This missed our marks. r²SCAN+rVV10's adsorption energies of water and ammonia, with no vibrations, against 6 from thermal desorption off single faces of TiO2 and MgO: 24% off on average (our mark is 25%), and 5 are too large in size; the changes between them are 40% off (mark 50%), and 6 of 6 go the right way. This met our marks. r²SCAN+rVV10's surface energies with water, against 7 measured on powders: 62% off on average (our mark is 25%), and 0 are too large in size; the changes between them are 92% off (mark 50%), and 13 of 17 go the right way. This missed our marks. A search with twice the effort, from another seed, found a lower form, by over 0.02 J/m², in 3 of 34 films with an ending or moved ions that keep their phase. The largest gain was 0.09 J/m², or 8% of their mean surface energy. The records give the forms so found, but a film with no such start may have missed as much."], "members": [{"member": "1 × (NH3 taken up) on each face", "r²SCAN+rVV10": -1.798, "r²SCAN": -1.665, "PBEsol": -1.593, "LDA": -1.901, "one-shot HSE06": -1.619}, {"member": "3 × (NH3 taken up) on each face", "r²SCAN+rVV10": -1.218, "r²SCAN": -1.047, "PBEsol": -1.03, "LDA": -1.384, "one-shot HSE06": -0.887}], "agreement": {"margin": 0.03, "all methods": {"on_each_member's_sign": {"agree": 2, "disagree": 0}, "on_each_pair's_order": {"agree": 1, "disagree": 0}}, "r²SCAN against r²SCAN+rVV10": {"on_each_member's_sign": {"agree": 2, "disagree": 0}, "on_each_pair's_order": {"agree": 1, "disagree": 0}, "mean_difference": 0.152, "mean_absolute_difference_as_percent_of_the_mean_size": 10.1, "mean_absolute_difference_in_changes_between_members_as_percent_of_their_mean_size": 6.6}, "PBEsol against r²SCAN+rVV10": {"on_each_member's_sign": {"agree": 2, "disagree": 0}, "on_each_pair's_order": {"agree": 1, "disagree": 0}, "mean_difference": 0.197, "mean_absolute_difference_as_percent_of_the_mean_size": 13.0, "mean_absolute_difference_in_changes_between_members_as_percent_of_their_mean_size": 2.9}, "LDA against r²SCAN+rVV10": {"on_each_member's_sign": {"agree": 2, "disagree": 0}, "on_each_pair's_order": {"agree": 1, "disagree": 0}, "mean_difference": -0.134, "mean_absolute_difference_as_percent_of_the_mean_size": 8.9, "mean_absolute_difference_in_changes_between_members_as_percent_of_their_mean_size": 10.9}, "one-shot HSE06 against r²SCAN+rVV10": {"on_each_member's_sign": {"agree": 2, "disagree": 0}, "on_each_pair's_order": {"agree": 1, "disagree": 0}, "mean_difference": 0.255, "mean_absolute_difference_as_percent_of_the_mean_size": 16.9, "mean_absolute_difference_in_changes_between_members_as_percent_of_their_mean_size": 26.2}}}, {"quantity": "the mean surface energy of its two faces, against free HF and H2O at 0 K, in J/m²", "methods_and_checks": ["Single points, in VASP unless another code is named, on r²SCAN+rVV10 structures that the learned potential PET-MAD searched, at 0 K with static nuclei. One-shot HSE06 is HSE06's energy and levels on r²SCAN+rVV10's orbitals, without self-consistency. It hasn't been checked against measurements. A search with twice the effort, from another seed, found a lower form, by over 0.02 J/m², in 3 of 34 films with an ending or moved ions that keep their phase. The largest gain was 0.09 J/m², or 8% of their mean surface energy. The records give the forms so found, but a film with no such start may have missed as much."], "members": [{"member": "1 × (O replaced by 2 F) on each face", "r²SCAN+rVV10": 0.452, "r²SCAN": 0.242, "PBEsol": 0.249, "LDA": 0.362, "one-shot HSE06": 0.172}, {"member": "2 × (O replaced by 2 F) on each face", "r²SCAN+rVV10": -0.346, "r²SCAN": -0.535, "PBEsol": -0.427, "LDA": -0.403, "one-shot HSE06": -0.513}, {"member": "3 × (O replaced by 2 F) on each face", "note": "It lies on another cut of the crystal than the one that breaks the fewest bonds, on which it ended higher or left its phase. Its cut leaves part of a rumpled layer on each face, so each of its layers here joins parts of two. Like films may lie on either cut, and a difference between them can be mainly due to that. The bare film that its change counts from lies on another cut of the crystal, so that change includes rearranging the film from one cut to the other. Its cut leaves two unlike faces.", "r²SCAN+rVV10": -1.068, "r²SCAN": -1.225, "PBEsol": -1.012, "LDA": -1.113, "one-shot HSE06": -1.087}], "agreement": {"margin": 0.02, "all methods": {"on_each_member's_sign": {"agree": 3, "disagree": 0}, "on_each_pair's_order": {"agree": 3, "disagree": 0}}, "r²SCAN against r²SCAN+rVV10": {"on_each_member's_sign": {"agree": 3, "disagree": 0}, "on_each_pair's_order": {"agree": 3, "disagree": 0}, "mean_difference": -0.185, "mean_absolute_difference_as_percent_of_the_mean_size": 29.8, "mean_absolute_difference_in_changes_between_members_as_percent_of_their_mean_size": 3.5}, "PBEsol against r²SCAN+rVV10": {"on_each_member's_sign": {"agree": 3, "disagree": 0}, "on_each_pair's_order": {"agree": 3, "disagree": 0}, "mean_difference": -0.076, "mean_absolute_difference_as_percent_of_the_mean_size": 18.2, "mean_absolute_difference_in_changes_between_members_as_percent_of_their_mean_size": 17.0}, "LDA against r²SCAN+rVV10": {"on_each_member's_sign": {"agree": 3, "disagree": 0}, "on_each_pair's_order": {"agree": 3, "disagree": 0}, "mean_difference": -0.064, "mean_absolute_difference_as_percent_of_the_mean_size": 10.3, "mean_absolute_difference_in_changes_between_members_as_percent_of_their_mean_size": 3.0}, "one-shot HSE06 against r²SCAN+rVV10": {"on_each_member's_sign": {"agree": 3, "disagree": 0}, "on_each_pair's_order": {"agree": 3, "disagree": 0}, "mean_difference": -0.155, "mean_absolute_difference_as_percent_of_the_mean_size": 25.0, "mean_absolute_difference_in_changes_between_members_as_percent_of_their_mean_size": 17.2}}}, {"quantity": "the film's energy over the compound's usual crystal, against free HF and H2O at 0 K, in meV per cation", "methods_and_checks": ["Single points, in VASP unless another code is named, on r²SCAN+rVV10 structures that the learned potential PET-MAD searched, at 0 K with static nuclei. One-shot HSE06 is HSE06's energy and levels on r²SCAN+rVV10's orbitals, without self-consistency. It hasn't been checked against measurements. A search with twice the effort, from another seed, found a lower form, by over 0.02 J/m², in 3 of 34 films with an ending or moved ions that keep their phase. The largest gain was 0.09 J/m², or 8% of their mean surface energy. The records give the forms so found, but a film with no such start may have missed as much."], "members": [{"member": "1 × (O replaced by 2 F) on each face", "r²SCAN+rVV10": 132.5, "r²SCAN": 70.9, "PBEsol": 73.0, "LDA": 106.0, "one-shot HSE06": 50.5}, {"member": "2 × (O replaced by 2 F) on each face", "r²SCAN+rVV10": -101.6, "r²SCAN": -156.8, "PBEsol": -125.4, "LDA": -118.3, "one-shot HSE06": -150.5}, {"member": "3 × (O replaced by 2 F) on each face", "note": "It lies on another cut of the crystal than the one that breaks the fewest bonds, on which it ended higher or left its phase. Its cut leaves part of a rumpled layer on each face, so each of its layers here joins parts of two. Like films may lie on either cut, and a difference between them can be mainly due to that. The bare film that its change counts from lies on another cut of the crystal, so that change includes rearranging the film from one cut to the other. Its cut leaves two unlike faces.", "r²SCAN+rVV10": -313.4, "r²SCAN": -359.1, "PBEsol": -296.7, "LDA": -326.3, "one-shot HSE06": -318.8}], "agreement": {"margin": 3.0, "all methods": {"on_each_member's_sign": {"agree": 3, "disagree": 0}, "on_each_pair's_order": {"agree": 3, "disagree": 0}}, "r²SCAN against r²SCAN+rVV10": {"on_each_member's_sign": {"agree": 3, "disagree": 0}, "on_each_pair's_order": {"agree": 3, "disagree": 0}, "mean_difference": -54.2, "mean_absolute_difference_as_percent_of_the_mean_size": 29.7, "mean_absolute_difference_in_changes_between_members_as_percent_of_their_mean_size": 3.6}, "PBEsol against r²SCAN+rVV10": {"on_each_member's_sign": {"agree": 3, "disagree": 0}, "on_each_pair's_order": {"agree": 3, "disagree": 0}, "mean_difference": -22.2, "mean_absolute_difference_as_percent_of_the_mean_size": 18.3, "mean_absolute_difference_in_changes_between_members_as_percent_of_their_mean_size": 17.1}, "LDA against r²SCAN+rVV10": {"on_each_member's_sign": {"agree": 3, "disagree": 0}, "on_each_pair's_order": {"agree": 3, "disagree": 0}, "mean_difference": -18.7, "mean_absolute_difference_as_percent_of_the_mean_size": 10.2, "mean_absolute_difference_in_changes_between_members_as_percent_of_their_mean_size": 3.1}, "one-shot HSE06 against r²SCAN+rVV10": {"on_each_member's_sign": {"agree": 3, "disagree": 0}, "on_each_pair's_order": {"agree": 3, "disagree": 0}, "mean_difference": -45.4, "mean_absolute_difference_as_percent_of_the_mean_size": 24.9, "mean_absolute_difference_in_changes_between_members_as_percent_of_their_mean_size": 17.2}}}, {"quantity": "the energy of the change from the bare film, against free HF and H2O at 0 K, in eV for each (O replaced by 2 F)", "methods_and_checks": ["Single points, in VASP unless another code is named, on r²SCAN+rVV10 structures that the learned potential PET-MAD searched, at 0 K with static nuclei. One-shot HSE06 is HSE06's energy and levels on r²SCAN+rVV10's orbitals, without self-consistency. It hasn't been checked against measurements. A search with twice the effort, from another seed, found a lower form, by over 0.02 J/m², in 3 of 34 films with an ending or moved ions that keep their phase. The largest gain was 0.09 J/m², or 8% of their mean surface energy. The records give the forms so found, but a film with no such start may have missed as much."], "members": [{"member": "1 × (O replaced by 2 F) on each face", "r²SCAN+rVV10": -3.37, "r²SCAN": -3.342, "PBEsol": -3.074, "LDA": -3.274, "one-shot HSE06": -3.225}, {"member": "2 × (O replaced by 2 F) on each face", "r²SCAN+rVV10": -2.622, "r²SCAN": -2.582, "PBEsol": -2.33, "LDA": -2.534, "one-shot HSE06": -2.417}, {"member": "3 × (O replaced by 2 F) on each face", "note": "It lies on another cut of the crystal than the one that breaks the fewest bonds, on which it ended higher or left its phase. Its cut leaves part of a rumpled layer on each face, so each of its layers here joins parts of two. Like films may lie on either cut, and a difference between them can be mainly due to that. The bare film that its change counts from lies on another cut of the crystal, so that change includes rearranging the film from one cut to the other. Its cut leaves two unlike faces.", "r²SCAN+rVV10": -2.312, "r²SCAN": -2.261, "PBEsol": -2.011, "LDA": -2.244, "one-shot HSE06": -2.06}], "agreement": {"margin": 0.03, "all methods": {"on_each_member's_sign": {"agree": 3, "disagree": 0}, "on_each_pair's_order": {"agree": 3, "disagree": 0}}, "r²SCAN against r²SCAN+rVV10": {"on_each_member's_sign": {"agree": 3, "disagree": 0}, "on_each_pair's_order": {"agree": 3, "disagree": 0}, "mean_difference": 0.0397, "mean_absolute_difference_as_percent_of_the_mean_size": 1.4, "mean_absolute_difference_in_changes_between_members_as_percent_of_their_mean_size": 2.2}, "PBEsol against r²SCAN+rVV10": {"on_each_member's_sign": {"agree": 3, "disagree": 0}, "on_each_pair's_order": {"agree": 3, "disagree": 0}, "mean_difference": 0.296, "mean_absolute_difference_as_percent_of_the_mean_size": 10.7, "mean_absolute_difference_in_changes_between_members_as_percent_of_their_mean_size": 0.9}, "LDA against r²SCAN+rVV10": {"on_each_member's_sign": {"agree": 3, "disagree": 0}, "on_each_pair's_order": {"agree": 3, "disagree": 0}, "mean_difference": 0.084, "mean_absolute_difference_as_percent_of_the_mean_size": 3.0, "mean_absolute_difference_in_changes_between_members_as_percent_of_their_mean_size": 2.6}, "one-shot HSE06 against r²SCAN+rVV10": {"on_each_member's_sign": {"agree": 3, "disagree": 0}, "on_each_pair's_order": {"agree": 3, "disagree": 0}, "mean_difference": 0.201, "mean_absolute_difference_as_percent_of_the_mean_size": 7.2, "mean_absolute_difference_in_changes_between_members_as_percent_of_their_mean_size": 10.1}}}, {"quantity": "the mean surface energy of its two faces, against free NH3 and H2O at 0 K, in J/m²", "methods_and_checks": ["Single points, in VASP unless another code is named, on r²SCAN+rVV10 structures that the learned potential PET-MAD searched, at 0 K with static nuclei. One-shot HSE06 is HSE06's energy and levels on r²SCAN+rVV10's orbitals, without self-consistency. It hasn't been checked against measurements. A search with twice the effort, from another seed, found a lower form, by over 0.02 J/m², in 3 of 34 films with an ending or moved ions that keep their phase. The largest gain was 0.09 J/m², or 8% of their mean surface energy. The records give the forms so found, but a film with no such start may have missed as much."], "members": [{"member": "1 × (O replaced by NH) on each face", "r²SCAN+rVV10": 2.318, "r²SCAN": 2.111, "PBEsol": 1.97, "LDA": 2.179, "one-shot HSE06": 1.962, "HSE06": 1.961}, {"member": "3 × (O replaced by NH) on each face", "r²SCAN+rVV10": 3.111, "r²SCAN": 2.931, "PBEsol": 2.676, "LDA": 2.874, "one-shot HSE06": 2.704, "HSE06": 2.702}, {"member": "1 × (3 O replaced by 2 N) on each face", "r²SCAN+rVV10": 3.994, "r²SCAN": 3.727, "PBEsol": 3.398, "LDA": 3.779, "one-shot HSE06": 3.414, "HSE06": 3.411}], "agreement": {"margin": 0.02, "all methods": {"on_each_member's_sign": {"agree": 3, "disagree": 0}, "on_each_pair's_order": {"agree": 3, "disagree": 0}}, "r²SCAN against r²SCAN+rVV10": {"on_each_member's_sign": {"agree": 3, "disagree": 0}, "on_each_pair's_order": {"agree": 3, "disagree": 0}, "mean_difference": -0.218, "mean_absolute_difference_as_percent_of_the_mean_size": 6.9, "mean_absolute_difference_in_changes_between_members_as_percent_of_their_mean_size": 5.2}, "PBEsol against r²SCAN+rVV10": {"on_each_member's_sign": {"agree": 3, "disagree": 0}, "on_each_pair's_order": {"agree": 3, "disagree": 0}, "mean_difference": -0.46, "mean_absolute_difference_as_percent_of_the_mean_size": 14.6, "mean_absolute_difference_in_changes_between_members_as_percent_of_their_mean_size": 14.8}, "LDA against r²SCAN+rVV10": {"on_each_member's_sign": {"agree": 3, "disagree": 0}, "on_each_pair's_order": {"agree": 3, "disagree": 0}, "mean_difference": -0.197, "mean_absolute_difference_as_percent_of_the_mean_size": 6.3, "mean_absolute_difference_in_changes_between_members_as_percent_of_their_mean_size": 5.8}, "one-shot HSE06 against r²SCAN+rVV10": {"on_each_member's_sign": {"agree": 3, "disagree": 0}, "on_each_pair's_order": {"agree": 3, "disagree": 0}, "mean_difference": -0.448, "mean_absolute_difference_as_percent_of_the_mean_size": 14.3, "mean_absolute_difference_in_changes_between_members_as_percent_of_their_mean_size": 13.4}, "HSE06 against r²SCAN+rVV10": {"on_each_member's_sign": {"agree": 3, "disagree": 0}, "on_each_pair's_order": {"agree": 3, "disagree": 0}, "mean_difference": -0.45, "mean_absolute_difference_as_percent_of_the_mean_size": 14.3, "mean_absolute_difference_in_changes_between_members_as_percent_of_their_mean_size": 13.5}}}, {"quantity": "the film's energy over the compound's usual crystal, against free NH3 and H2O at 0 K, in meV per cation", "methods_and_checks": ["Single points, in VASP unless another code is named, on r²SCAN+rVV10 structures that the learned potential PET-MAD searched, at 0 K with static nuclei. One-shot HSE06 is HSE06's energy and levels on r²SCAN+rVV10's orbitals, without self-consistency. It hasn't been checked against measurements. A search with twice the effort, from another seed, found a lower form, by over 0.02 J/m², in 3 of 34 films with an ending or moved ions that keep their phase. The largest gain was 0.09 J/m², or 8% of their mean surface energy. The records give the forms so found, but a film with no such start may have missed as much."], "members": [{"member": "1 × (O replaced by NH) on each face", "r²SCAN+rVV10": 679.9, "r²SCAN": 619.2, "PBEsol": 577.8, "LDA": 639.0, "one-shot HSE06": 575.4, "HSE06": 575.1}, {"member": "3 × (O replaced by NH) on each face", "r²SCAN+rVV10": 912.5, "r²SCAN": 859.5, "PBEsol": 784.8, "LDA": 842.8, "one-shot HSE06": 793.0, "HSE06": 792.6}, {"member": "1 × (3 O replaced by 2 N) on each face", "r²SCAN+rVV10": 1171.3, "r²SCAN": 1093.1, "PBEsol": 996.7, "LDA": 1108.4, "one-shot HSE06": 1001.4, "HSE06": 1000.4}], "agreement": {"margin": 3.0, "all methods": {"on_each_member's_sign": {"agree": 3, "disagree": 0}, "on_each_pair's_order": {"agree": 3, "disagree": 0}}, "r²SCAN against r²SCAN+rVV10": {"on_each_member's_sign": {"agree": 3, "disagree": 0}, "on_each_pair's_order": {"agree": 3, "disagree": 0}, "mean_difference": -64.0, "mean_absolute_difference_as_percent_of_the_mean_size": 6.9, "mean_absolute_difference_in_changes_between_members_as_percent_of_their_mean_size": 5.1}, "PBEsol against r²SCAN+rVV10": {"on_each_member's_sign": {"agree": 3, "disagree": 0}, "on_each_pair's_order": {"agree": 3, "disagree": 0}, "mean_difference": -135.0, "mean_absolute_difference_as_percent_of_the_mean_size": 14.6, "mean_absolute_difference_in_changes_between_members_as_percent_of_their_mean_size": 14.8}, "LDA against r²SCAN+rVV10": {"on_each_member's_sign": {"agree": 3, "disagree": 0}, "on_each_pair's_order": {"agree": 3, "disagree": 0}, "mean_difference": -57.8, "mean_absolute_difference_as_percent_of_the_mean_size": 6.3, "mean_absolute_difference_in_changes_between_members_as_percent_of_their_mean_size": 5.9}, "one-shot HSE06 against r²SCAN+rVV10": {"on_each_member's_sign": {"agree": 3, "disagree": 0}, "on_each_pair's_order": {"agree": 3, "disagree": 0}, "mean_difference": -131.0, "mean_absolute_difference_as_percent_of_the_mean_size": 14.3, "mean_absolute_difference_in_changes_between_members_as_percent_of_their_mean_size": 13.3}, "HSE06 against r²SCAN+rVV10": {"on_each_member's_sign": {"agree": 3, "disagree": 0}, "on_each_pair's_order": {"agree": 3, "disagree": 0}, "mean_difference": -132.0, "mean_absolute_difference_as_percent_of_the_mean_size": 14.3, "mean_absolute_difference_in_changes_between_members_as_percent_of_their_mean_size": 13.5}}}, {"quantity": "the energy of the change from the bare film, against free NH3 and H2O at 0 K, in eV for each (O replaced by NH)", "methods_and_checks": ["Single points, in VASP unless another code is named, on r²SCAN+rVV10 structures that the learned potential PET-MAD searched, at 0 K with static nuclei. One-shot HSE06 is HSE06's energy and levels on r²SCAN+rVV10's orbitals, without self-consistency. It hasn't been checked against measurements. A search with twice the effort, from another seed, found a lower form, by over 0.02 J/m², in 3 of 34 films with an ending or moved ions that keep their phase. The largest gain was 0.09 J/m², or 8% of their mean surface energy. The records give the forms so found, but a film with no such start may have missed as much."], "members": [{"member": "1 × (O replaced by NH) on each face", "r²SCAN+rVV10": 1.009, "r²SCAN": 1.044, "PBEsol": 0.965, "LDA": 0.99, "one-shot HSE06": 0.974, "HSE06": 0.977}, {"member": "3 × (O replaced by NH) on each face", "r²SCAN+rVV10": 0.956, "r²SCAN": 0.989, "PBEsol": 0.874, "LDA": 0.873, "one-shot HSE06": 0.905, "HSE06": 0.906}], "agreement": {"margin": 0.03, "all methods": {"on_each_member's_sign": {"agree": 2, "disagree": 0}, "on_each_pair's_order": {"agree": 1, "disagree": 0}}, "r²SCAN against r²SCAN+rVV10": {"on_each_member's_sign": {"agree": 2, "disagree": 0}, "on_each_pair's_order": {"agree": 1, "disagree": 0}, "mean_difference": 0.034, "mean_absolute_difference_as_percent_of_the_mean_size": 3.5, "mean_absolute_difference_in_changes_between_members_as_percent_of_their_mean_size": 3.8}, "PBEsol against r²SCAN+rVV10": {"on_each_member's_sign": {"agree": 2, "disagree": 0}, "on_each_pair's_order": {"agree": 1, "disagree": 0}, "mean_difference": -0.063, "mean_absolute_difference_as_percent_of_the_mean_size": 6.4, "mean_absolute_difference_in_changes_between_members_as_percent_of_their_mean_size": 71.7}, "LDA against r²SCAN+rVV10": {"on_each_member's_sign": {"agree": 2, "disagree": 0}, "on_each_pair's_order": {"agree": 1, "disagree": 0}, "mean_difference": -0.051, "mean_absolute_difference_as_percent_of_the_mean_size": 5.2, "mean_absolute_difference_in_changes_between_members_as_percent_of_their_mean_size": 120.8}, "one-shot HSE06 against r²SCAN+rVV10": {"on_each_member's_sign": {"agree": 2, "disagree": 0}, "on_each_pair's_order": {"agree": 1, "disagree": 0}, "mean_difference": -0.043, "mean_absolute_difference_as_percent_of_the_mean_size": 4.4, "mean_absolute_difference_in_changes_between_members_as_percent_of_their_mean_size": 30.2}, "HSE06 against r²SCAN+rVV10": {"on_each_member's_sign": {"agree": 2, "disagree": 0}, "on_each_pair's_order": {"agree": 1, "disagree": 0}, "mean_difference": -0.041, "mean_absolute_difference_as_percent_of_the_mean_size": 4.2, "mean_absolute_difference_in_changes_between_members_as_percent_of_their_mean_size": 34.0}}}, {"quantity": "the mean surface energy of its two faces, against free O2 at 0 K, in J/m²", "methods_and_checks": ["Single points, in VASP unless another code is named, on r²SCAN+rVV10 structures that the learned potential PET-MAD searched, at 0 K with static nuclei. One-shot HSE06 is HSE06's energy and levels on r²SCAN+rVV10's orbitals, without self-consistency. It hasn't been checked against measurements. A search with twice the effort, from another seed, found a lower form, by over 0.02 J/m², in 3 of 34 films with an ending or moved ions that keep their phase. The largest gain was 0.09 J/m², or 8% of their mean surface energy. The records give the forms so found, but a film with no such start may have missed as much."], "members": [{"member": "1 × (O added as a peroxide) on each face", "r²SCAN+rVV10": 1.905, "r²SCAN": 1.717, "PBEsol": 1.558, "LDA": 1.666, "one-shot HSE06": 1.645, "HSE06": 1.639}, {"member": "3 × (O added as a peroxide) on each face", "note": "It lies on another cut of the crystal than the one that breaks the fewest bonds, on which it ended higher or left its phase. Like films may lie on either cut, and a difference between them can be mainly due to that. The bare film that its change counts from lies on another cut of the crystal, so that change includes rearranging the film from one cut to the other.", "r²SCAN+rVV10": 2.425, "r²SCAN": 2.346, "PBEsol": 2.042, "LDA": 1.877, "one-shot HSE06": 2.447}], "agreement": {"margin": 0.02, "all methods": {"on_each_member's_sign": {"agree": 2, "disagree": 0}, "on_each_pair's_order": {"agree": 1, "disagree": 0}}, "r²SCAN against r²SCAN+rVV10": {"on_each_member's_sign": {"agree": 2, "disagree": 0}, "on_each_pair's_order": {"agree": 1, "disagree": 0}, "mean_difference": -0.133, "mean_absolute_difference_as_percent_of_the_mean_size": 6.2, "mean_absolute_difference_in_changes_between_members_as_percent_of_their_mean_size": 21.0}, "PBEsol against r²SCAN+rVV10": {"on_each_member's_sign": {"agree": 2, "disagree": 0}, "on_each_pair's_order": {"agree": 1, "disagree": 0}, "mean_difference": -0.365, "mean_absolute_difference_as_percent_of_the_mean_size": 16.9, "mean_absolute_difference_in_changes_between_members_as_percent_of_their_mean_size": 6.9}, "LDA against r²SCAN+rVV10": {"on_each_member's_sign": {"agree": 2, "disagree": 0}, "on_each_pair's_order": {"agree": 1, "disagree": 0}, "mean_difference": -0.393, "mean_absolute_difference_as_percent_of_the_mean_size": 18.2, "mean_absolute_difference_in_changes_between_members_as_percent_of_their_mean_size": 59.4}, "one-shot HSE06 against r²SCAN+rVV10": {"on_each_member's_sign": {"agree": 2, "disagree": 0}, "on_each_pair's_order": {"agree": 1, "disagree": 0}, "mean_difference": -0.119, "mean_absolute_difference_as_percent_of_the_mean_size": 6.5, "mean_absolute_difference_in_changes_between_members_as_percent_of_their_mean_size": 54.2}}}, {"quantity": "the film's energy over the compound's usual crystal, against free O2 at 0 K, in meV per cation", "methods_and_checks": ["Single points, in VASP unless another code is named, on r²SCAN+rVV10 structures that the learned potential PET-MAD searched, at 0 K with static nuclei. One-shot HSE06 is HSE06's energy and levels on r²SCAN+rVV10's orbitals, without self-consistency. It hasn't been checked against measurements. A search with twice the effort, from another seed, found a lower form, by over 0.02 J/m², in 3 of 34 films with an ending or moved ions that keep their phase. The largest gain was 0.09 J/m², or 8% of their mean surface energy. The records give the forms so found, but a film with no such start may have missed as much."], "members": [{"member": "1 × (O added as a peroxide) on each face", "r²SCAN+rVV10": 558.7, "r²SCAN": 503.5, "PBEsol": 457.0, "LDA": 488.6, "one-shot HSE06": 482.5, "HSE06": 480.7}, {"member": "3 × (O added as a peroxide) on each face", "note": "It lies on another cut of the crystal than the one that breaks the fewest bonds, on which it ended higher or left its phase. Like films may lie on either cut, and a difference between them can be mainly due to that. The bare film that its change counts from lies on another cut of the crystal, so that change includes rearranging the film from one cut to the other.", "r²SCAN+rVV10": 711.3, "r²SCAN": 688.2, "PBEsol": 599.0, "LDA": 550.5, "one-shot HSE06": 717.6}], "agreement": {"margin": 3.0, "all methods": {"on_each_member's_sign": {"agree": 2, "disagree": 0}, "on_each_pair's_order": {"agree": 1, "disagree": 0}}, "r²SCAN against r²SCAN+rVV10": {"on_each_member's_sign": {"agree": 2, "disagree": 0}, "on_each_pair's_order": {"agree": 1, "disagree": 0}, "mean_difference": -39.1, "mean_absolute_difference_as_percent_of_the_mean_size": 6.2, "mean_absolute_difference_in_changes_between_members_as_percent_of_their_mean_size": 21.0}, "PBEsol against r²SCAN+rVV10": {"on_each_member's_sign": {"agree": 2, "disagree": 0}, "on_each_pair's_order": {"agree": 1, "disagree": 0}, "mean_difference": -107.0, "mean_absolute_difference_as_percent_of_the_mean_size": 16.9, "mean_absolute_difference_in_changes_between_members_as_percent_of_their_mean_size": 6.9}, "LDA against r²SCAN+rVV10": {"on_each_member's_sign": {"agree": 2, "disagree": 0}, "on_each_pair's_order": {"agree": 1, "disagree": 0}, "mean_difference": -115.0, "mean_absolute_difference_as_percent_of_the_mean_size": 18.2, "mean_absolute_difference_in_changes_between_members_as_percent_of_their_mean_size": 59.4}, "one-shot HSE06 against r²SCAN+rVV10": {"on_each_member's_sign": {"agree": 2, "disagree": 0}, "on_each_pair's_order": {"agree": 1, "disagree": 0}, "mean_difference": -34.9, "mean_absolute_difference_as_percent_of_the_mean_size": 6.5, "mean_absolute_difference_in_changes_between_members_as_percent_of_their_mean_size": 54.1}}}, {"quantity": "the energy of the change from the bare film, against free O2 at 0 K, in eV for each (O added as a peroxide)", "methods_and_checks": ["Single points, in VASP unless another code is named, on r²SCAN+rVV10 structures that the learned potential PET-MAD searched, at 0 K with static nuclei. One-shot HSE06 is HSE06's energy and levels on r²SCAN+rVV10's orbitals, without self-consistency. It hasn't been checked against measurements. A search with twice the effort, from another seed, found a lower form, by over 0.02 J/m², in 3 of 34 films with an ending or moved ions that keep their phase. The largest gain was 0.09 J/m², or 8% of their mean surface energy. The records give the forms so found, but a film with no such start may have missed as much."], "members": [{"member": "1 × (O added as a peroxide) on each face", "r²SCAN+rVV10": 0.039, "r²SCAN": 0.118, "PBEsol": -0.001, "LDA": -0.214, "one-shot HSE06": 0.231, "HSE06": 0.222}, {"member": "3 × (O added as a peroxide) on each face", "note": "It lies on another cut of the crystal than the one that breaks the fewest bonds, on which it ended higher or left its phase. Like films may lie on either cut, and a difference between them can be mainly due to that. The bare film that its change counts from lies on another cut of the crystal, so that change includes rearranging the film from one cut to the other.", "r²SCAN+rVV10": 0.42, "r²SCAN": 0.532, "PBEsol": 0.378, "LDA": 0.094, "one-shot HSE06": 0.704}], "agreement": {"margin": 0.03, "all methods": {"on_each_member's_sign": {"agree": 1, "disagree": 1}, "on_each_pair's_order": {"agree": 1, "disagree": 0}}, "r²SCAN against r²SCAN+rVV10": {"on_each_member's_sign": {"agree": 2, "disagree": 0}, "on_each_pair's_order": {"agree": 1, "disagree": 0}, "mean_difference": 0.0955, "mean_absolute_difference_as_percent_of_the_mean_size": 41.6, "mean_absolute_difference_in_changes_between_members_as_percent_of_their_mean_size": 8.7}, "PBEsol against r²SCAN+rVV10": {"on_each_member's_sign": {"agree": 1, "disagree": 0, "too_close_to_tell": 1}, "on_each_pair's_order": {"agree": 1, "disagree": 0}, "mean_difference": -0.041, "mean_absolute_difference_as_percent_of_the_mean_size": 17.9, "mean_absolute_difference_in_changes_between_members_as_percent_of_their_mean_size": 0.5}, "LDA against r²SCAN+rVV10": {"on_each_member's_sign": {"agree": 1, "disagree": 1}, "on_each_pair's_order": {"agree": 1, "disagree": 0}, "mean_difference": -0.289, "mean_absolute_difference_as_percent_of_the_mean_size": 126.1, "mean_absolute_difference_in_changes_between_members_as_percent_of_their_mean_size": 19.2}, "one-shot HSE06 against r²SCAN+rVV10": {"on_each_member's_sign": {"agree": 2, "disagree": 0}, "on_each_pair's_order": {"agree": 1, "disagree": 0}, "mean_difference": 0.238, "mean_absolute_difference_as_percent_of_the_mean_size": 103.7, "mean_absolute_difference_in_changes_between_members_as_percent_of_their_mean_size": 24.1}}}]}